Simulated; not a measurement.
{"formula": "Zn2TiO4", "space_group": "Imma", "property": "large polarons", "method": {"name": "r²SCAN, by Fröhlich's model and Feynman's solution of it, from the band masses, the Born charges and the vibrations at Γ", "program": "dft", "known_error": "In our tests on six simple semiconductors and halides, the electrons' coupling lay within 20% of the value that follows from measurements in five (listed by Devreese, arXiv:cond-mat/0004497) and was half of it in CuCl (whose measured phonon we took from memory), and holes, edges of d or f bands and compounds of Pb, Bi or Po weren't tested."}, "notes": ["The remaining notes are on the crystal's structure and ground state.", "The gap in r²SCAN is typically 20 to 30% too narrow, by our tests."], "caution": "Some of these results are doubtful; see the notes after them.", "structure": {"cell": {"a": 5.883, "b": 5.96, "c": 8.612}, "sites": [["Zn", "4c", 0.25, 0.25, 0.25], ["Zn", "4e", 0, 0.25, 0.6388], ["Ti", "4a", 0, 0, 0], ["O", "8h", 0, 0.0131, 0.2255], ["O", "8i", 0.2246, 0.25, 0.997]], "relaxed_in": "r²SCAN", "starting_structure": "a calculated one from the Materials Project"}, "values": {"electron_frohlich_coupling": null, "electron_polaron_binding_meV": null, "electron_polaron_mass_m_e": null, "hole_frohlich_coupling": null, "hole_polaron_binding_meV": null, "hole_polaron_mass_m_e": null, "mean_longitudinal_polar_phonon_meV": null}, "ground_state": {"method": "r²SCAN", "program": "dft", "energy_above_hull_meV_per_atom": 31, "magnetic_order": "none"}, "notes_on_the_results": {"notes": ["A vibration at Γ is imaginary, at 22i cm⁻¹, so the crystal would distort. That vibration's kinetic energy is 90% Ti and 10% Zn. The model can't be solved with that vibration. ε∞, which doesn't depend on the vibrations, is 4.97.", "The remaining notes are on the crystal's structure and ground state.", "Another structure of this formula, a measured one (COD 1544334) in space group P4_322, lies 19 meV per atom below the crystal."]}, "run_times": {"this_property": ["r²SCAN DFPT Γ-point phonons, permittivity and Born charges with their ground state (14 atoms, 5×5×5 k-mesh, further k-points of its own for the field's response): 66 s on 4 vCPUs (AMD EPYC 9R45).", "r²SCAN single point with band energies, 2 runs (14 atoms, 72 k-points, bands at 56 k-points): 12 to 13 s each on 4 vCPUs (AMD EPYC).", "Together these used 6.1 vCPU-minutes."]}}